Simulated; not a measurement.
{"formula": "AgTaO3", "space_group": "R-3", "property": "relaxed structure and formation energy", "method": {"name": "r²SCAN", "program": "dft", "known_error": "On oxides and halides in our tests, it missed measured formation enthalpies by 0.07 eV per atom and volumes by 1% on average. Its competing phases and elements may have used any of our builds. Put on one zero, their energies agreed within 0.13 meV per atom in nine of ten, but about one magnetic run in fifty ended in another state."}, "notes": ["A learned potential took the relaxation's first steps, and DFT finished it. No distortion of lower symmetry was looked for, except any that an order of spins or orbitals brings, so the crystal may be unstable against one.", "The values with spin–orbit coupling rest on a further run, with no atom moved. All the others leave it out.", "The hull is built from a list of measured and predicted phases of these elements, in the same method. Most of those were relaxed by a learned potential and then loosely by DFT, which in a few left the potential's cell as it was.", "In our tests the cohesive energies of 22 transition metals missed by 0.4 eV per atom on average, and a compound carries its elements' errors in proportion.", "The formation energy is relative to fcc Ag, bcc Ta and O₂ molecules.", "r²SCAN puts Cu's and Ag's filled d levels too high, so such a compound's gap is typically 0.8 to 1.5 eV too narrow, and can close."], "structure": {"cell": {"a": 5.355, "c": 16.424}, "sites": [["Ag", "6c", 0, 0, 0.1397], ["Ta", "6c", 0, 0, 0.3454], ["O", "18f", 0.0099, 0.3972, 0.9323]], "relaxed_in": "r²SCAN", "before_relaxation": {"source": "a calculated one from the Open Quantum Materials Database", "space_group": "R-3", "cell": {"a": 5.394, "c": 15.851}, "sites": [["Ag", "6c", 0, 0, 0.1346], ["Ta", "6c", 0, 0, 0.3456], ["O", "18f", 0.0103, 0.4, 0.9295]]}}, "values": {"formation_energy_eV_per_atom": -2.209, "energy_above_hull_meV_per_atom": 23, "cohesive_energy_eV_per_atom": 6.08, "band_gap_eV": 2.71, "gap_is_direct": false, "least_direct_gap_eV": 2.75, "density_g_per_cm3": 8.23, "volume_Å3_per_atom": 13.59, "magnetic_order": "none", "formation_energy_with_spin_orbit_eV_per_atom": -2.204, "band_gap_with_spin_orbit_eV": 2.66, "least_direct_gap_with_spin_orbit_eV": 2.7, "dimensions_of_bonding": 3, "is_polar": false, "nearest_neighbours_Å": {"Ta–O": 1.92, "Ag–O": 2.41}, "neighbours": {"Ag": "6 O (3 at 2.41 and 3 at 2.62 Å) [AgO₆ octahedron, angles 64 to 101°]", "Ta": "6 O (3 at 1.92 and 3 at 2.07 Å) [TaO₆ octahedron, angles 78 to 100°]", "O": "2 Ta at 1.92 and 2.07 Å (102° apart) and 2 Ag at 2.41 and 2.62 Å"}, "shortest_distances_of_other_pairs_Å": {"Ta–Ta": 3.12, "Ag–Ag": 3.22, "Ag–Ta": 3.38}, "lowest_mixture_of_other_formulas": [{"formula": "Ag2Ta4O11", "space_group": "R-3c", "share_of_atoms": 0.85, "formation_energy_eV_per_atom": -2.598, "structure_is_from": "the Materials Project"}, {"formula": "Ag2O", "space_group": "Pn-3m", "share_of_atoms": 0.15, "formation_energy_eV_per_atom": -0.148, "structure_is_from": "the Materials Project"}], "energy_above_that_mixture_meV_per_atom": 22}, "measured": ["Measured on AgTaO3 (perovskite type): density 9.244 g/cm³ (X-ray cell volume).", "Measured on TaAgO3 (R3c): volume 12.10 Å³/atom (diffraction)."], "notes_on_the_results": {"notes": ["Through its 6 O, Ag shares a face with 1 Ta, edges with 3 Ag, and corners with 9 Ta. Through its 6 O, Ta shares a face with 1 Ag, edges with 3 Ta, and corners with 9 Ag.", "The crystal lies 23 meV per atom above another structure of this formula, one from the Materials Project in space group R-3c. That structure has a formation energy of −2.232 eV per atom and 12.1 Å³ per atom, and is listed with 10 atoms in its primitive cell. On its own mesh of k-points, that structure's gap is 2.3 eV in r²SCAN. The Materials Project or the COD lists a sample in that space group.", "No moments survive from a start with parallel spins.", "The band gap is indirect, from a point near k = (0.27, −0.08, 0.65) to Γ. The least direct gap lies at Γ. Here k is in the reciprocal axes of the conventional cell."]}, "run_times": {"relaxation_and_ground_state": ["The learned potential PET-MAD, first guess at the structure, which DFT may not use (10 atoms): 13 s on 4 vCPUs (Intel Xeon).", "r²SCAN single point, 3 runs (10 atoms): from 4 s (4×4×4 k-mesh) to 10 s (320 k-points) on 4 vCPUs, summing to 21 s.", "r²SCAN relaxation (10 atoms, 81 k-points, 6 steps): 9 s on 4 vCPUs (Intel Xeon).", "r²SCAN single point with band energies, 3 runs (10 atoms, 81 k-points): from 5 s (bands at 19 k-points) to 10 s (bands at 89 k-points) on 4 vCPUs (Intel Xeon), summing to 21 s.", "r²SCAN+SOC single point with band energies (10 atoms, 4×4×4 k-mesh, bands at 11 k-points): 6 s on 16 vCPUs (AMD EPYC).", "Together these used 5.9 vCPU-minutes."]}}